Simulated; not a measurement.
{"series": "Responses to fields and strains: Fluorite oxides with 6 Yb on cation sites and 3 anion vacancies, in a cell of 32 formula units, stress-free", "what_changes": "the host", "about": "These values are gathered from the members' own records, and the series may have further members that aren't given here. A pair of members is compared in the methods that have both. The methods disagree on it if two put it in opposite orders, each by more than any stated margin, and it's otherwise too close to tell if one is within that margin. Signs are counted likewise. A percentage is null where the mean size is within the margin. Agreement between methods doesn't show that they're right.", "quantities": [{"quantity": "the polar phase's mean static permittivity", "methods_and_checks": ["DFT, for one domain at 0 K, from structures that the learned potential PET-MAD proposed. Each functional has its own relaxations. Against measurements, the static permittivity of stress-free cells in r²SCAN+rVV10 had errors of −31 to +145% (8 values) in HfO2 and its alloys and −11 to +27% (6 values) in ZrO2 and its alloys."], "members": [{"member": "Hf0.5Zr0.5O2", "note": "In every method the polar cell lies 33 to 36% of the way from the pure phase to the tetragonal phase, so its piezoelectric constants can be far from an undistorted one's.", "r²SCAN+rVV10": 24.1, "r²SCAN": 24.5, "PBEsol": 25.7, "LDA": 26.8, "HSE06": 23.7}, {"member": "HfO2", "note": "In every method the polar cell lies 38 to 40% of the way from the pure phase to the tetragonal phase, so its piezoelectric constants can be far from an undistorted one's. Of two searches for the stress-free polar phase, before any neutral vacancy was added, the less distorted cell was kept, which lay 39% of the way to another phase or variant. The other, at 45%, was 20 meV per formula unit lower in r²SCAN+rVV10.", "r²SCAN+rVV10": 23.9, "r²SCAN": 23.5, "PBEsol": 25.2, "HSE06": 22.7}, {"member": "ZrO2", "note": "In every method the polar cell lies 38 to 41% of the way from the pure phase to the tetragonal phase, so its piezoelectric constants can be far from an undistorted one's.", "r²SCAN+rVV10": 28.2, "r²SCAN": 29.3, "PBEsol": 29.8, "LDA": 28.4, "HSE06": 28.2}], "agreement": {"margin": 0.3, "all methods": {"on_each_member's_sign": {"agree": 3, "disagree": 0}, "on_each_pair's_order": {"agree": 2, "disagree": 0, "too_close_to_tell": 1}}, "r²SCAN against r²SCAN+rVV10": {"on_each_member's_sign": {"agree": 3, "disagree": 0}, "on_each_pair's_order": {"agree": 2, "disagree": 0, "too_close_to_tell": 1}, "mean_difference": 0.367, "mean_absolute_difference_as_percent_of_the_mean_size": 2.5, "mean_absolute_difference_in_changes_between_members_as_percent_of_their_mean_size": 34.9}, "PBEsol against r²SCAN+rVV10": {"on_each_member's_sign": {"agree": 3, "disagree": 0}, "on_each_pair's_order": {"agree": 2, "disagree": 0, "too_close_to_tell": 1}, "mean_difference": 1.5, "mean_absolute_difference_as_percent_of_the_mean_size": 5.9, "mean_absolute_difference_in_changes_between_members_as_percent_of_their_mean_size": 7.0}, "HSE06 against r²SCAN+rVV10": {"on_each_member's_sign": {"agree": 3, "disagree": 0}, "on_each_pair's_order": {"agree": 2, "disagree": 0, "too_close_to_tell": 1}, "mean_difference": -0.533, "mean_absolute_difference_as_percent_of_the_mean_size": 2.1, "mean_absolute_difference_in_changes_between_members_as_percent_of_their_mean_size": 27.9}, "LDA against r²SCAN+rVV10": {"on_each_member's_sign": {"agree": 2, "disagree": 0}, "on_each_pair's_order": {"agree": 1, "disagree": 0}, "mean_difference": 1.45, "mean_absolute_difference_as_percent_of_the_mean_size": 5.5, "mean_absolute_difference_in_changes_between_members_as_percent_of_their_mean_size": 61.0}}}, {"quantity": "the polar phase's e33, in C/m²", "methods_and_checks": ["DFT, for one domain at 0 K, from structures that the learned potential PET-MAD proposed. Each functional has its own relaxations. Signs are for an axis along the polarisation, as counted from the fluorite structure. This quantity wasn't checked against measurements in HfO2 or ZrO2."], "members": [{"member": "Hf0.5Zr0.5O2", "note": "In every method the polar cell lies 33 to 36% of the way from the pure phase to the tetragonal phase, so its piezoelectric constants can be far from an undistorted one's.", "r²SCAN": -0.35, "PBEsol": -0.42, "LDA": -0.44, "HSE06": -0.27}, {"member": "HfO2", "note": "In every method the polar cell lies 38 to 40% of the way from the pure phase to the tetragonal phase, so its piezoelectric constants can be far from an undistorted one's. Of two searches for the stress-free polar phase, before any neutral vacancy was added, the less distorted cell was kept, which lay 39% of the way to another phase or variant. The other, at 45%, was 20 meV per formula unit lower in r²SCAN+rVV10.", "r²SCAN": 0.15, "PBEsol": 0.25, "HSE06": 0.2}, {"member": "ZrO2", "note": "In every method the polar cell lies 38 to 41% of the way from the pure phase to the tetragonal phase, so its piezoelectric constants can be far from an undistorted one's.", "r²SCAN": 0.24, "PBEsol": 0.28, "LDA": -0.24, "HSE06": 0.31}]}, {"quantity": "the polar phase's d33 with its plane clamped, in pm/V", "methods_and_checks": ["DFT, for one domain at 0 K, from structures that the learned potential PET-MAD proposed. Each functional has its own relaxations. Signs are for an axis along the polarisation, as counted from the fluorite structure. This quantity wasn't checked against measurements in HfO2 or ZrO2."], "members": [{"member": "Hf0.5Zr0.5O2", "note": "In every method the polar cell lies 33 to 36% of the way from the pure phase to the tetragonal phase, so its piezoelectric constants can be far from an undistorted one's.", "r²SCAN": -0.93, "PBEsol": -1.16, "LDA": -1.17, "HSE06": -0.72}, {"member": "HfO2", "note": "In every method the polar cell lies 38 to 40% of the way from the pure phase to the tetragonal phase, so its piezoelectric constants can be far from an undistorted one's. Of two searches for the stress-free polar phase, before any neutral vacancy was added, the less distorted cell was kept, which lay 39% of the way to another phase or variant. The other, at 45%, was 20 meV per formula unit lower in r²SCAN+rVV10.", "r²SCAN": 0.48, "PBEsol": 0.91, "HSE06": 0.63}, {"member": "ZrO2", "note": "In every method the polar cell lies 38 to 41% of the way from the pure phase to the tetragonal phase, so its piezoelectric constants can be far from an undistorted one's.", "r²SCAN": 0.66, "PBEsol": 0.8, "LDA": -0.59, "HSE06": 0.84}]}, {"quantity": "the tetragonal phase's mean static permittivity", "methods_and_checks": ["DFT, for one domain at 0 K, from structures that the learned potential PET-MAD proposed. Each functional has its own relaxations. Against measurements, the static permittivity of stress-free cells in r²SCAN+rVV10 had errors of −31 to +145% (8 values) in HfO2 and its alloys and −11 to +27% (6 values) in ZrO2 and its alloys."], "members": [{"member": "Hf0.5Zr0.5O2", "note": "In r²SCAN+rVV10 it's nearer to the cubic phase than to the tetragonal one. In r²SCAN, PBEsol and HSE06 the tetragonal cell has distorted with the cell's own period, and only 37 to 74% of the Hf and Zr that could have eight bonds keep them. That can halve its permittivity.", "r²SCAN+rVV10": 31.3, "r²SCAN": 30.9, "PBEsol": 33.4, "LDA": 30.5, "HSE06": 28.6}, {"member": "HfO2", "note": "In r²SCAN+rVV10 it's nearer to the cubic phase than to the tetragonal one. In every method the tetragonal cell has distorted with the cell's own period, and only 49 to 62% of the Hf and Zr that could have eight bonds keep them. That can halve its permittivity.", "r²SCAN+rVV10": 26.8, "r²SCAN": 28.5, "PBEsol": 28.6, "LDA": 26.9, "HSE06": 27.5}, {"member": "ZrO2", "note": "In r²SCAN+rVV10 it's nearer to the cubic phase than to the tetragonal one. In r²SCAN, LDA and HSE06 the tetragonal cell has distorted with the cell's own period, and only 49 to 74% of the Hf and Zr that could have eight bonds keep them. That can halve its permittivity.", "r²SCAN+rVV10": 32.3, "r²SCAN": 30.4, "PBEsol": 35.4, "LDA": 31.1, "HSE06": 29.2}], "agreement": {"margin": 0.3, "all methods": {"on_each_member's_sign": {"agree": 3, "disagree": 0}, "on_each_pair's_order": {"agree": 2, "disagree": 1}}, "r²SCAN against r²SCAN+rVV10": {"on_each_member's_sign": {"agree": 3, "disagree": 0}, "on_each_pair's_order": {"agree": 2, "disagree": 1}, "mean_difference": -0.2, "mean_absolute_difference_as_percent_of_the_mean_size": 4.4, "mean_absolute_difference_in_changes_between_members_as_percent_of_their_mean_size": 65.5}, "PBEsol against r²SCAN+rVV10": {"on_each_member's_sign": {"agree": 3, "disagree": 0}, "on_each_pair's_order": {"agree": 3, "disagree": 0}, "mean_difference": 2.33, "mean_absolute_difference_as_percent_of_the_mean_size": 7.7, "mean_absolute_difference_in_changes_between_members_as_percent_of_their_mean_size": 23.6}, "LDA against r²SCAN+rVV10": {"on_each_member's_sign": {"agree": 3, "disagree": 0}, "on_each_pair's_order": {"agree": 3, "disagree": 0}, "mean_difference": -0.633, "mean_absolute_difference_as_percent_of_the_mean_size": 2.3, "mean_absolute_difference_in_changes_between_members_as_percent_of_their_mean_size": 23.6}, "HSE06 against r²SCAN+rVV10": {"on_each_member's_sign": {"agree": 3, "disagree": 0}, "on_each_pair's_order": {"agree": 3, "disagree": 0}, "mean_difference": -1.7, "mean_absolute_difference_as_percent_of_the_mean_size": 7.2, "mean_absolute_difference_in_changes_between_members_as_percent_of_their_mean_size": 69.1}}}, {"quantity": "the monoclinic phase's mean static permittivity", "methods_and_checks": ["DFT, for one domain at 0 K, from structures that the learned potential PET-MAD proposed. Each functional has its own relaxations. Against measurements, the static permittivity of stress-free cells in r²SCAN+rVV10 had errors of −31 to +145% (8 values) in HfO2 and its alloys and −11 to +27% (6 values) in ZrO2 and its alloys."], "members": [{"member": "Hf0.5Zr0.5O2", "note": "In r²SCAN+rVV10 and HSE06 the monoclinic cell lies 25% of the way from the pure phase to the tetragonal phase, so its permittivity can be far from an undistorted one's.", "r²SCAN+rVV10": 17.8, "r²SCAN": 18.1, "PBEsol": 18.6, "LDA": 17.8, "HSE06": 17.5}, {"member": "HfO2", "r²SCAN+rVV10": 16.4, "r²SCAN": 16.7, "PBEsol": 17.2, "LDA": 16.5, "HSE06": 16.1}, {"member": "ZrO2", "note": "In every method the monoclinic cell lies 29 to 35% of the way from the pure phase to the tetragonal phase, so its permittivity can be far from an undistorted one's.", "r²SCAN+rVV10": 19.7, "r²SCAN": 19.9, "PBEsol": 20.3, "LDA": 19.4, "HSE06": 19.3}], "agreement": {"margin": 0.2, "all methods": {"on_each_member's_sign": {"agree": 3, "disagree": 0}, "on_each_pair's_order": {"agree": 3, "disagree": 0}}, "r²SCAN against r²SCAN+rVV10": {"on_each_member's_sign": {"agree": 3, "disagree": 0}, "on_each_pair's_order": {"agree": 3, "disagree": 0}, "mean_difference": 0.267, "mean_absolute_difference_as_percent_of_the_mean_size": 1.5, "mean_absolute_difference_in_changes_between_members_as_percent_of_their_mean_size": 3.0}, "PBEsol against r²SCAN+rVV10": {"on_each_member's_sign": {"agree": 3, "disagree": 0}, "on_each_pair's_order": {"agree": 3, "disagree": 0}, "mean_difference": 0.733, "mean_absolute_difference_as_percent_of_the_mean_size": 4.1, "mean_absolute_difference_in_changes_between_members_as_percent_of_their_mean_size": 6.1}, "LDA against r²SCAN+rVV10": {"on_each_member's_sign": {"agree": 3, "disagree": 0}, "on_each_pair's_order": {"agree": 3, "disagree": 0}, "mean_difference": -0.0667, "mean_absolute_difference_as_percent_of_the_mean_size": 0.7, "mean_absolute_difference_in_changes_between_members_as_percent_of_their_mean_size": 12.1}, "HSE06 against r²SCAN+rVV10": {"on_each_member's_sign": {"agree": 3, "disagree": 0}, "on_each_pair's_order": {"agree": 3, "disagree": 0}, "mean_difference": -0.333, "mean_absolute_difference_as_percent_of_the_mean_size": 1.9, "mean_absolute_difference_in_changes_between_members_as_percent_of_their_mean_size": 3.0}}}]}